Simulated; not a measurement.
{"formula": "Mg2(SeO3)F2", "space_group": "Pnma", "property": "point defect", "of": {"defect": "Sc on Mg's site"}, "method": {"name": "r²SCAN supercell at one k-point, searched from several starting structures in PBEsol, relaxed in VASP, given its energies by single points in our DFT code, corrected for its size, and set against HSE06's band edges", "program": "VASP 6.6.1 for the supercells' structures, with our DFT code for their energies, our DFT code for the band edges and the permittivity, and pydefect 0.10.1 for the correction", "known_error": "Twenty donors' levels were 0.15 eV from measured ones on average, but the seven deeper than 0.1 eV were 0.4 off and the worst 1.4; formation energies were 0.5 eV off for Schottky and Frenkel pairs, nearly all in halides, and a like calculation of neutral oxygen vacancies was 0.8 eV off. All those tests but the oxygen vacancies' had VASP's energies for the supercells, and not our DFT code's. The cells weren't relaxed again in our DFT code, which would usually change the energies only slightly. A capture's relaxation and emission peak are more sensitive to that."}, "notes": ["Charges from +1 to −1 were calculated, in a supercell of 128 atoms whose images lie 12.4 Å apart. There, at one mean-value k-point, away from Γ, VASP relaxed eleven defect structures with PBEsol, and then, with r²SCAN, the best at each charge that the defect held. A relaxation stops, often at its first step in the second functional, once it is predicted to gain under 4 meV more in the first or 8 meV in the second, and that gain is counted. One that runs out of steps may have up to 50 meV left. The size correction (after Kumagai and Oba) uses a static permittivity of 5.6 to 7.3 by axis.", "Where Sc has a partly filled d or f shell, its levels are less sure, since r²SCAN misplaces such a shell.", "The remaining notes are on the crystal's structure and ground state.", "The gap in r²SCAN is typically 20 to 30% too narrow, by our tests."], "caution": "Some of these results are doubtful; see the notes after them.", "values": {"host_band_gap_eV": 6.81, "stable_charges": [1, -1], "further_charges_may_be_stable": true, "transition_levels": [{"charges": "+1/-1", "above_valence_band_eV": 4.33, "below_conduction_band_eV": 2.48}], "formation_energy_with_fermi_level_at_valence_band_top_eV": {"+1": -2.16, "0": 2.2, "-1": 6.5}, "formation_energy_with_fermi_level_in_mid_gap_eV": 1.25, "growth_for_these_energies": {"favours_the_defect": "most", "chemical_potentials_from_elements_at_0_K_eV": {"Sc": -7.83, "Mg": -5.28}, "in_equilibrium_with": ["elemental Se", "solid ScOF from the Materials Project", "solid Sc(SeO₃)F from the Materials Project"]}, "capture_of_a_carrier": {"charge_before": -1, "captures": "hole", "zero_phonon_line_eV": 4.3, "relaxation_energy_eV": 1.32, "mean_phonon_energy_meV": 56, "huang_rhys_factor": 23.3, "classical_barrier_to_nonradiative_capture_eV": 1.69, "emission_peak_if_radiative_eV": 2.99, "emission_width_at_300_K_eV": 0.72}}, "structure": {"cell": {"a": 7.156, "b": 10.107, "c": 5.193}, "sites": [["Mg", "8d", 0.0938, 0.0629, 0.2469], ["Se", "4c", 0.3193, 0.25, 0.8477], ["O", "4c", 0.163, 0.25, 0.1027], ["O", "8d", 0.0407, 0.621, 0.4273], ["F", "8d", 0.159, 0.5417, 0.9251]], "relaxed_in": "r²SCAN", "starting_structure": "a guess, made by putting other elements into another crystal's structure, and relaxing or resizing it with learned potentials"}, "ground_state": {"method": "r²SCAN", "program": "our DFT code", "energy_above_hull_meV_per_atom": 0, "magnetic_order": "none"}, "notes_on_the_results": {"notes": ["Aligned by the mean electrostatic potential, HSE06's valence-band top lies 0.65 eV below r²SCAN's, and its conduction-band bottom 0.42 eV above r²SCAN's, whose gap is 5.74 eV with the supercell's settings. Unless it is said below, a deep level stays put while those edges move, so its depth changes by that edge's shift.", "The formation energies and levels are from single points in our DFT code with r²SCAN, at the same k-point, on the structures that VASP relaxed: the perfect cell's and the defect's at charges of +1, 0 and −1. The elements' energies are our DFT code's too, as the chemical potentials are. The structures, the spins, the orbitals that decide which states count and the relaxation that follows a capture are VASP's. So are r²SCAN's own gap and band edges above, and the energy by which the perfect crystal traps a carrier, which therefore compares only roughly with the energies here.", "The level (+1/−1) takes more than one electron at once, but there the charge 0 lies 0.03 eV higher, so near that a negative U isn't shown.", "At a charge of +1, it has 3 O at 2.04 to 2.14 Å and 3 F at 2.04 to 2.08 Å, where Mg had 3 F at 2.02 Å and 3 O at 2.03 to 2.12 Å. At a charge of −1, it has 2 O at 1.82 to 2.23 Å and 3 F at 2.15 to 2.20 Å, where Mg had 3 F at 2.02 Å and 3 O at 2.03 to 2.12 Å (of which 1 O is now 2.46 Å away), and lies 0.4 Å off the site, and one Se atom has moved 0.7 Å away from the defect's site.", "At a charge of −1 the defect can capture a hole from the valence-band top, which frees 4.30 eV. The atoms then move, by 4.3 amu^½ Å in mass-weighted distance, and give 1.32 eV to phonons, so the emission peaks at 2.99 eV. Of that relaxation, 0.31 eV is the correction for the cell's size, mostly for the ions' polarisation beyond it. The motion and its forces are only those within the cell. By the forces that set off that motion, the phonons' mean energy is 56 meV, and so the Huang–Rhys factor is 23. That makes the band 0.64 eV wide at half its height in the cold, and 0.72 eV at 300 K. The two states' parabolas cross 1.7 eV up, which is the classical barrier to capture without light. Any error in HSE06's gap passes into these energies. This capture is at the level (0/−1), 4.30 eV above the valence-band top and 2.51 eV below the conduction-band bottom. That isn't among the levels above, since the state at a charge of 0 misses being stable by 0.03 eV where it comes nearest. In that state, with one unpaired electron and 56% of the atoms' spin on one Se, it has 2 O at 1.87 to 2.14 Å and 3 F at 2.09 to 2.14 Å, where Mg had 3 F at 2.02 Å and 3 O at 2.03 to 2.12 Å (of which 1 O is now 2.34 Å away). Stiff modes rule the phonons' mean energy, so the Huang–Rhys factor is a lower bound. The hole is taken from its band's edge, though by this method it first traps itself in this crystal, by 0.90 eV, which would lower the zero-phonon line by as much. In our tests in GaN, this method's emission peaks were 0.15 to 0.9 eV too low.", "F₂ and O₂ are taken as no richer than at 1000 K and 1 bar, and all else is at 0 K. With the Fermi level less than 2.16 eV above the valence-band top, or less than 0.31 eV below the conduction-band bottom, its energy is below zero, so it would form until it had pushed the Fermi level back.", "Only the nearest neighbours are listed, so longer bonds may be left out. HSE06 often makes so wide a gap too narrow, by a few tenths of an eV or, in the widest, by over 2 eV, so levels may lie further from one edge or both than is given, and one just inside the true gap may be missed. The edges' error also passes into the formation energies of charged states, and of those with a shallow or localised carrier."]}, "run_times": {"this_property": ["Our DFT code, r²SCAN single point (32 atoms, 36 k-points): 8 s on 4 vCPUs (AMD EPYC).", "Our DFT code, HSE06 single point with band energies (32 atoms, 18 k-points, bands at 4 k-points): 2.4 min on 16 vCPUs (Intel Xeon).", "Our DFT code, r²SCAN single point with band energies (32 atoms, 64 k-points, bands at 4 k-points): 14 s on 16 vCPUs (Intel Xeon).", "Our DFT code, r²SCAN DFPT Γ-point phonons, permittivity and Born charges with their ground state (32 atoms, 36 k-points, further k-points of its own for the field's response): 78 s on 16 vCPUs (AMD EPYC).", "pydefect, finite-size charge corrections, 11 runs: 2 to 5 s each on 4 vCPUs (AMD EPYC), summing to 35 s.", "Our DFT code, r²SCAN single point, 4 runs (128 atoms, 1 k-point): from 94 s to 3.3 min (both of those: charged cell) on 4 vCPUs (Intel Xeon), summing to 9.3 min.", "Its runs, timed or not, include those on the perfect crystal, and any on an element, but not those behind its hull of competing phases."]}}